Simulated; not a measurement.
{"formula": "Ag2CuTeSe4", "space_group": "I-4", "property": "orbital make-up of the electronic states", "method": {"name": "r²SCAN+rVV10, with Löwdin's projections of the states", "program": "our DFT code", "known_error": "In our tests on 61 crystals, our DFT code and VASP agreed within 0.05 eV on a centre and 1 point on a share nine times in ten, but another choice of orbitals often changes a share by 10 to 60% of itself, and typically moves a centre by 0.1 eV, or by 0.3 for an early metal's d and 0.7 for a metal's p."}, "notes": ["Our DFT code projects the states on free atoms' orbitals, made orthogonal by Löwdin's method, and our own script averages over energy, so counts and shares are approximate.", "A shell's centre is the mean energy of the middle 80% of its filled states, over all its element's atoms, and its marks are the means around their 10% and 90% points. Its count includes its share of the bonds, so a formally empty shell has one too.", "Energies are from the Fermi level, and states are counted down to −12 eV, or −17 for Te 5s, Te 5p and Se 4p. A shell may have gaps between its marks, so its centre is a mean and needn't be a level. Weight in a distant band can pull a mark far out, and the centre too.", "Densities of states are of both spins, and are converged to about 5%, except beside narrow peaks and in dips. Those at the Fermi level are averaged over about 0.1 eV, so beside a steep edge they take in its tail.", "The rest of the states lies in shells that aren't named, such as most elements' outer s, or in no orbital, as between the atoms. Most metals' empty p shells aren't projected on, so their neighbours' counts and shares take in part of that weight.", "These states are calculated without spin–orbit coupling, which would split Se 4p and Te 5p."], "structure": {"cell": {"a": 6.025, "c": 11.402}, "sites": [["Ag", "2a", 0, 0, 0], ["Ag", "2c", 0, 0.5, 0.25], ["Cu", "2b", 0, 0, 0.5], ["Te", "2d", 0, 0.5, 0.75], ["Se", "8g", 0.2298, 0.2372, 0.3873]], "relaxed_in": "r²SCAN+rVV10", "starting_structure": "a calculated one from the Alexandria database"}, "values": {"filled_shells": {"Ag 4d": {"electrons_per_atom": 9.8, "centre_eV": -3.9, "lower_mark_eV": -4.9, "upper_mark_eV": -2.1}, "Cu 3d": {"electrons_per_atom": 9.7, "centre_eV": -2.47, "lower_mark_eV": -4.0, "upper_mark_eV": -1.0}, "Te 5s": {"electrons_per_atom": 1.9, "centre_eV": -12.37, "lower_mark_eV": -14.9, "upper_mark_eV": -5.5}, "Te 5p": {"electrons_per_atom": 3.3, "centre_eV": null, "lower_mark_eV": null, "upper_mark_eV": -1.9}, "Se 4p": {"electrons_per_atom": 4.6, "centre_eV": -3.31, "lower_mark_eV": -5.6, "upper_mark_eV": -0.6}}, "states_at_the_fermi_level_per_eV_per_atom": 0.55, "mean_states_per_eV_per_atom_in_ranges_from_the_fermi_level": {"−1.5 to 0 eV": 0.67, "−0.3 to 0 eV": 0.47, "0 to 0.3 eV": 0.41, "0 to 1.5 eV": 0.37}, "shares_at_the_fermi_level_percent": {"Se 4p": 70, "Cu 3d": 11, "Ag 4d": 8, "Te 5s": 7, "Te 5p": 1, "the rest": 3}, "states_at_the_fermi_level_per_eV_per_atom_of_its_element": {"Ag 4d": 0.17, "Cu 3d": 0.49, "Te 5s": 0.31, "Te 5p": 0.061, "Se 4p": 0.77}}, "ground_state": {"method": "r²SCAN+rVV10", "program": "our DFT code", "energy_above_hull_meV_per_atom": 112, "magnetic_order": "none"}, "notes_on_the_results": {"notes": ["Part of Te 5p lies far down, among the s bands, which pull its lower mark down to −9.7 eV, and can pull its centre too, which comes out at −4.85 eV, so neither is given as a value.", "Within 1.5 eV of the Fermi level the density of states, per eV and atom and averaged over about 0.1 eV, is highest (1.08) at the upper end of that range. Unaveraged, it is under 0.002, as in a gap or a very light band, from about +0.27 to +0.77 eV."]}, "run_times": {"this_property": ["Our DFT code, r²SCAN+rVV10 single point with density of states (8 atoms, 7×7×7 k-mesh, 13×13×13 k-mesh for the density of states): 54 s on 16 vCPUs (AMD EPYC)."]}}